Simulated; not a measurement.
{"material": "amorphous La₀.₆Si₀.₄O₁.₇ on 4H-SiC", "family": "amorphous insulators on GaN and silicon carbide", "design": {"channel": "4H-SiC", "host": "La", "guest": "Si", "share": 0.4, "nitrogen": 0}, "what": "one periodic stack of amorphous La₀.₆Si₀.₄O₁.₇ and 4H-SiC(0001), with two interfaces", "formula": "La20C120H24O68Si133", "method": "Quenched from the melt with the learned potential PET-MAD, and partly relaxed in r²SCAN with the channel's inner planes held. The barriers use this stack's line-up, HSE06 edges for the channel, and dielectric-dependent PBE0 edges for the vibrating glass. The channel is two mirrored halves, whose backs are capped with hydrogen and face each other across a gap.", "check_against_measurements": {"summary": "Barriers for holes were compared with 18 photoemission values from three groups, mostly of simple oxides on GaN. A change of insulator within one group's values was 0.63 eV off, against 1.03 eV for predicting no change, but among the metal oxides alone it was hardly better than predicting no change. Barriers for electrons failed the same check (1.6 eV off, no better than no change), and oxynitrides, the interface's own dipole and the other properties are unchecked.", "properties": {"barrier for holes": {"bar": "missed, with an error in a change of 0.63 eV, where 0.5 was allowed and predicting no change gives 1.03", "least_change_taken_as_resolved": "0.65 eV"}}, "failed": {"barrier for electrons": "an error in a change of 1.63 eV, against a bar of 0.50 and 1.60 for predicting no change"}}, "known_limit": "Against 12 measured cases on GaN and SiC, ten of this method's conduction edges were within about 0.8 eV, as often high as low. MgO's was about 3 eV too low, and that of an oxide of Al and Ti 1.5 eV too high. So a change in the barrier for electrons between insulators was no better than predicting none.", "caveats": ["By our own rule, a cell is partly crystallised if its cations' strongest Bragg peak is over half a perfect crystal's. Glassy ones have 0.15 to 0.4 of it, and some lie between.", "The hybrid's gaps of these glasses can miss those of real films by about 2 eV either way. Silica's is 9.9 eV against a measured 8.9 (Afanas'ev and Stesmans, 2000), and MgO's barriers on GaN are 2.3 eV for holes and 0.1 for electrons, against a measured 1.2 and 2.8 (Supardan and colleagues, 2019)."], "quench_ps": 13.8, "partly_crystallised": false, "strongest_bragg_peak_of_the_cations": 0.27, "barriers_ev": {"electrons": 1.509, "holes": 1.866}, "r2scan_gap_at_one_k_point_ev": 2.122, "largest_force_left_ev_angstrom": 0.08, "structure_from_learned_potential": {"lattice_angstrom": [[9.228, 5.328, 0.0], [-9.228, 5.328, 0.0], [0.0, 0.0, 44.797]], "sites_fractional": [["Si", 0.0022, 0.5012, 0.6103], ["Si", 0.1698, 0.8344, 0.612], ["Si", 0.9968, 0.998, 0.6109], ["Si", 0.1684, 0.3349, 0.6093], ["Si", 0.3344, 0.6683, 0.6113], ["Si", 0.3355, 0.1705, 0.6144], ["Si", 0.5006, 0.5027, 0.6125], ["Si", 0.6665, 0.8328, 0.6104], ["Si", 0.5063, 0.0011, 0.6133], ["Si", 0.6683, 0.3331, 0.6119], ["Si", 0.8327, 0.6688, 0.6116], ["Si", 0.8358, 0.1689, 0.6102], ["C", 0.1675, 0.6681, 0.5974], ["C", 0.3377, 0.0032, 0.5998], ["C", 0.1663, 0.1649, 0.5986], ["C", 0.3345, 0.5011, 0.5973], ["C", 0.5014, 0.8345, 0.5977], ["C", 0.5005, 0.3345, 0.5984], ["C", 0.6671, 0.667, 0.5971], ["C", 0.8332, 0.0009, 0.5971], ["C", 0.6686, 0.1669, 0.5977], ["C", 0.8351, 0.5029, 0.5984], ["C", 0.0017, 0.8341, 0.5979], ["C", 0.0014, 0.3347, 0.596], ["Si", 0.1667, 0.667, 0.5554], ["Si", 0.3346, 0.0011, 0.5565], ["Si", 0.1668, 0.166, 0.5557], ["Si", 0.3338, 0.5003, 0.5553], ["Si", 0.5003, 0.8338, 0.5555], ["Si", 0.4997, 0.3333, 0.5561], ["Si", 0.6664, 0.6662, 0.5553], ["Si", 0.8332, 0.0002, 0.555], ["Si", 0.6664, 0.1663, 0.5555], ["Si", 0.8334, 0.5007, 0.5557], ["Si", 0.0003, 0.8333, 0.5555], ["Si", 0.0001, 0.3336, 0.5546], ["C", 0.1667, 0.5, 0.5416], ["C", 0.3333, 0.8333, 0.5416], ["C", 0.1667, 1.0, 0.5416], ["C", 0.3333, 0.3333, 0.5416], ["C", 0.5, 0.6667, 0.5416], ["C", 0.5, 0.1667, 0.5416], ["C", 0.6667, 0.5, 0.5416], ["C", 0.8333, 0.8333, 0.5416], ["C", 0.6667, 1.0, 0.5416], ["C", 0.8333, 0.3333, 0.5416], ["C", 0.0, 0.6667, 0.5416], ["C", 0.0, 0.1667, 0.5416], ["Si", 0.1667, 0.5, 0.4993], ["Si", 0.3333, 0.8333, 0.4993], ["Si", 0.1667, 1.0, 0.4993], ["Si", 0.3333, 0.3333, 0.4993], ["Si", 0.5, 0.6667, 0.4993], ["Si", 0.5, 0.1667, 0.4993], ["Si", 0.6667, 0.5, 0.4993], ["Si", 0.8333, 0.8333, 0.4993], ["Si", 0.6667, 1.0, 0.4993], ["Si", 0.8333, 0.3333, 0.4993], ["Si", 0.0, 0.6667, 0.4993], ["Si", 0.0, 0.1667, 0.4993], ["C", 0.1667, 0.6667, 0.4852], ["C", 0.3333, 0.0, 0.4852], ["C", 0.1667, 0.1667, 0.4852], ["C", 0.3333, 0.5, 0.4852], ["C", 0.5, 0.8333, 0.4852], ["C", 0.5, 0.3333, 0.4852], ["C", 0.6667, 0.6667, 0.4852], ["C", 0.8333, 0.0, 0.4852], ["C", 0.6667, 0.1667, 0.4852], ["C", 0.8333, 0.5, 0.4852], ["C", 0.0, 0.8333, 0.4852], ["C", 0.0, 0.3333, 0.4852], ["Si", 0.1667, 0.6667, 0.4431], ["Si", 0.3333, 0.0, 0.4431], ["Si", 0.1667, 0.1667, 0.4431], ["Si", 0.3333, 0.5, 0.4431], ["Si", 0.5, 0.8333, 0.4431], ["Si", 0.5, 0.3333, 0.4431], ["Si", 0.6667, 0.6667, 0.4431], ["Si", 0.8333, 0.0, 0.4431], ["Si", 0.6667, 0.1667, 0.4431], ["Si", 0.8333, 0.5, 0.4431], ["Si", 0.0, 0.8333, 0.4431], ["Si", 0.0, 0.3333, 0.4431], ["C", 1.0, 0.5, 0.4292], ["C", 0.1667, 0.8333, 0.4292], ["C", 0.0, 0.0, 0.4292], ["C", 0.1667, 0.3333, 0.4292], ["C", 0.3333, 0.6667, 0.4292], ["C", 0.3333, 0.1667, 0.4292], ["C", 0.5, 0.5, 0.4292], ["C", 0.6667, 0.8333, 0.4292], ["C", 0.5, 1.0, 0.4292], ["C", 0.6667, 0.3333, 0.4292], ["C", 0.8333, 0.6667, 0.4292], ["C", 0.8333, 0.1667, 0.4292], ["Si", 1.0, 0.5, 0.3869], ["Si", 0.1667, 0.8333, 0.3869], ["Si", 0.0, 0.0, 0.3869], ["Si", 0.1667, 0.3333, 0.3869], ["Si", 0.3333, 0.6667, 0.3869], ["Si", 0.3333, 0.1667, 0.3869], ["Si", 0.5, 0.5, 0.3869], ["Si", 0.6667, 0.8333, 0.3869], ["Si", 0.5, 1.0, 0.3869], ["Si", 0.6667, 0.3333, 0.3869], ["Si", 0.8333, 0.6667, 0.3869], ["Si", 0.8333, 0.1667, 0.3869], ["C", 0.1667, 0.6667, 0.3728], ["C", 0.3333, 0.0, 0.3728], ["C", 0.1667, 0.1667, 0.3728], ["C", 0.3333, 0.5, 0.3728], ["C", 0.5, 0.8333, 0.3728], ["C", 0.5, 0.3333, 0.3728], ["C", 0.6667, 0.6667, 0.3728], ["C", 0.8333, 0.0, 0.3728], ["C", 0.6667, 0.1667, 0.3728], ["C", 0.8333, 0.5, 0.3728], ["C", 0.0, 0.8333, 0.3728], ["C", 0.0, 0.3333, 0.3728], ["H", 0.1667, 0.6667, 0.349], ["H", 0.3333, 0.0, 0.349], ["H", 0.1667, 0.1667, 0.349], ["H", 0.3333, 0.5, 0.349], ["H", 0.5, 0.8333, 0.349], ["H", 0.5, 0.3333, 0.349], ["H", 0.6667, 0.6667, 0.349], ["H", 0.8333, 0.0, 0.349], ["H", 0.6667, 0.1667, 0.349], ["H", 0.8333, 0.5, 0.349], ["H", 0.0, 0.8333, 0.349], ["H", 0.0, 0.3333, 0.349], ["Si", 0.9946, 0.5012, 0.0022], ["Si", 0.1635, 0.8325, 0.0003], ["Si", 0.9976, 0.0009, 0.9978], ["Si", 0.1648, 0.3324, 0.0076], ["Si", 0.3252, 0.6662, 0.0023], ["Si", 0.3338, 0.1677, 0.9989], ["Si", 0.5046, 0.4969, 0.9991], ["Si", 0.6598, 0.8283, 0.9984], ["Si", 0.495, 0.9982, 0.999], ["Si", 0.663, 0.3308, 0.9999], ["Si", 0.8318, 0.6687, 0.9985], ["Si", 0.8273, 0.1647, 0.9994], ["C", 0.1615, 0.6662, 0.0161], ["C", 0.3302, 0.9993, 0.0134], ["C", 0.1646, 0.1654, 0.0138], ["C", 0.3343, 0.5005, 0.0131], ["C", 0.4951, 0.8315, 0.0135], ["C", 0.4977, 0.3311, 0.0145], ["C", 0.6652, 0.6661, 0.0138], ["C", 0.8295, 0.9984, 0.0125], ["C", 0.6625, 0.1635, 0.0138], ["C", 0.8291, 0.5001, 0.0142], ["C", 0.9986, 0.8355, 0.013], ["C", 0.9966, 0.3325, 0.0137], ["Si", 0.1658, 0.6675, 0.0573], ["Si", 0.3332, 0.0, 0.0559], ["Si", 0.1663, 0.1656, 0.0567], ["Si", 0.3346, 0.5005, 0.0568], ["Si", 0.4996, 0.8337, 0.056], ["Si", 0.5002, 0.3331, 0.0562], ["Si", 0.667, 0.6666, 0.0558], ["Si", 0.8322, 0.9989, 0.0554], ["Si", 0.6654, 0.1655, 0.056], ["Si", 0.8322, 0.5007, 0.0562], ["Si", 0.9993, 0.8336, 0.0557], ["Si", 0.9987, 0.3328, 0.0571], ["C", 0.1667, 0.5, 0.0701], ["C", 0.3333, 0.8333, 0.0701], ["C", 0.1667, 1.0, 0.0701], ["C", 0.3333, 0.3333, 0.0701], ["C", 0.5, 0.6667, 0.0701], ["C", 0.5, 0.1667, 0.0701], ["C", 0.6667, 0.5, 0.0701], ["C", 0.8333, 0.8333, 0.0701], ["C", 0.6667, 1.0, 0.0701], ["C", 0.8333, 0.3333, 0.0701], ["C", 0.0, 0.6667, 0.0701], ["C", 0.0, 0.1667, 0.0701], ["Si", 0.1667, 0.5, 0.1124], ["Si", 0.3333, 0.8333, 0.1124], ["Si", 0.1667, 1.0, 0.1124], ["Si", 0.3333, 0.3333, 0.1124], ["Si", 0.5, 0.6667, 0.1124], ["Si", 0.5, 0.1667, 0.1124], ["Si", 0.6667, 0.5, 0.1124], ["Si", 0.8333, 0.8333, 0.1124], ["Si", 0.6667, 1.0, 0.1124], ["Si", 0.8333, 0.3333, 0.1124], ["Si", 0.0, 0.6667, 0.1124], ["Si", 0.0, 0.1667, 0.1124], ["C", 0.1667, 0.6667, 0.1265], ["C", 0.3333, 0.0, 0.1265], ["C", 0.1667, 0.1667, 0.1265], ["C", 0.3333, 0.5, 0.1265], ["C", 0.5, 0.8333, 0.1265], ["C", 0.5, 0.3333, 0.1265], ["C", 0.6667, 0.6667, 0.1265], ["C", 0.8333, 0.0, 0.1265], ["C", 0.6667, 0.1667, 0.1265], ["C", 0.8333, 0.5, 0.1265], ["C", 0.0, 0.8333, 0.1265], ["C", 0.0, 0.3333, 0.1265], ["Si", 0.1667, 0.6667, 0.1686], ["Si", 0.3333, 0.0, 0.1686], ["Si", 0.1667, 0.1667, 0.1686], ["Si", 0.3333, 0.5, 0.1686], ["Si", 0.5, 0.8333, 0.1686], ["Si", 0.5, 0.3333, 0.1686], ["Si", 0.6667, 0.6667, 0.1686], ["Si", 0.8333, 0.0, 0.1686], ["Si", 0.6667, 0.1667, 0.1686], ["Si", 0.8333, 0.5, 0.1686], ["Si", 0.0, 0.8333, 0.1686], ["Si", 0.0, 0.3333, 0.1686], ["C", 1.0, 0.5, 0.1825], ["C", 0.1667, 0.8333, 0.1825], ["C", 0.0, 0.0, 0.1825], ["C", 0.1667, 0.3333, 0.1825], ["C", 0.3333, 0.6667, 0.1825], ["C", 0.3333, 0.1667, 0.1825], ["C", 0.5, 0.5, 0.1825], ["C", 0.6667, 0.8333, 0.1825], ["C", 0.5, 1.0, 0.1825], ["C", 0.6667, 0.3333, 0.1825], ["C", 0.8333, 0.6667, 0.1825], ["C", 0.8333, 0.1667, 0.1825], ["Si", 1.0, 0.5, 0.2248], ["Si", 0.1667, 0.8333, 0.2248], ["Si", 0.0, 0.0, 0.2248], ["Si", 0.1667, 0.3333, 0.2248], ["Si", 0.3333, 0.6667, 0.2248], ["Si", 0.3333, 0.1667, 0.2248], ["Si", 0.5, 0.5, 0.2248], ["Si", 0.6667, 0.8333, 0.2248], ["Si", 0.5, 1.0, 0.2248], ["Si", 0.6667, 0.3333, 0.2248], ["Si", 0.8333, 0.6667, 0.2248], ["Si", 0.8333, 0.1667, 0.2248], ["C", 0.1667, 0.6667, 0.2389], ["C", 0.3333, 0.0, 0.2389], ["C", 0.1667, 0.1667, 0.2389], ["C", 0.3333, 0.5, 0.2389], ["C", 0.5, 0.8333, 0.2389], ["C", 0.5, 0.3333, 0.2389], ["C", 0.6667, 0.6667, 0.2389], ["C", 0.8333, 0.0, 0.2389], ["C", 0.6667, 0.1667, 0.2389], ["C", 0.8333, 0.5, 0.2389], ["C", 0.0, 0.8333, 0.2389], ["C", 0.0, 0.3333, 0.2389], ["H", 0.1667, 0.6667, 0.2628], ["H", 0.3333, 0.0, 0.2628], ["H", 0.1667, 0.1667, 0.2628], ["H", 0.3333, 0.5, 0.2628], ["H", 0.5, 0.8333, 0.2628], ["H", 0.5, 0.3333, 0.2628], ["H", 0.6667, 0.6667, 0.2628], ["H", 0.8333, 0.0, 0.2628], ["H", 0.6667, 0.1667, 0.2628], ["H", 0.8333, 0.5, 0.2628], ["H", 0.0, 0.8333, 0.2628], ["H", 0.0, 0.3333, 0.2628], ["Si", 0.4931, 0.9781, 0.9268], ["O", 0.9802, 0.6548, 0.8651], ["O", 0.7669, 0.1753, 0.8539], ["Si", 0.9195, 0.5442, 0.8375], ["O", 0.3601, 0.9776, 0.692], ["La", 0.2572, 0.7963, 0.878], ["La", 0.0662, 0.3963, 0.8876], ["O", 0.9177, 0.213, 0.7582], ["O", 0.8316, 0.1828, 0.9635], ["O", 0.5218, 0.1358, 0.8061], ["O", 0.3265, 0.1676, 0.9634], ["O", 0.3427, 0.3668, 0.7077], ["O", 0.5007, 0.5122, 0.6485], ["La", 0.8311, 0.3353, 0.7217], ["O", 0.9367, 0.1643, 0.9128], ["O", 0.4729, 0.6806, 0.805], ["Si", 0.1271, 0.7586, 0.7961], ["O", 0.5099, 0.8464, 0.7007], ["La", 0.4492, 0.8749, 0.8013], ["O", 0.1691, 0.8276, 0.6481], ["La", 0.2052, 0.1582, 0.9225], ["O", 0.0317, 0.3375, 0.6942], ["O", 0.8619, 0.1881, 0.6472], ["O", 0.8289, 0.6906, 0.6487], ["O", 0.0053, 0.5139, 0.9656], ["La", 0.1463, 0.1455, 0.6879], ["O", 0.2917, 0.6087, 0.8611], ["O", 0.4299, 0.8145, 0.915], ["O", 0.4296, 0.4194, 0.8303], ["O", 0.0071, 0.0137, 0.9618], ["La", 0.306, 0.5986, 0.6921], ["Si", 0.004, 0.3344, 0.6591], ["O", 0.5117, 0.4934, 0.9632], ["O", 0.1349, 0.6285, 0.9162], ["O", 0.0994, 0.1171, 0.7401], ["O", 0.463, 0.6062, 0.7364], ["O", 0.6527, 0.6588, 0.9045], ["O", 0.2042, 0.3977, 0.7534], ["La", 0.4302, 0.5986, 0.9297], ["La", 0.7988, 0.2561, 0.8011], ["O", 0.834, 0.6743, 0.9622], ["La", 0.297, 0.1249, 0.7908], ["O", 0.6859, 0.8364, 0.647], ["La", 0.822, 0.8972, 0.924], ["Si", 0.1466, 0.6537, 0.9512], ["O", 0.959, 0.6533, 0.8072], ["O", 0.0033, 0.4526, 0.8321], ["O", 0.1802, 0.2935, 0.8591], ["Si", 0.3669, 0.4315, 0.7416], ["O", 0.4316, 0.3612, 0.7643], ["La", 0.5558, 0.6708, 0.8566], ["La", 0.9445, 0.7246, 0.7294], ["O", 0.2908, 0.6521, 0.9658], ["Si", 0.0744, 0.2237, 0.7613], ["O", 0.9694, 0.9769, 0.6483], ["La", 0.6691, 0.8371, 0.7378], ["La", 0.237, 0.4812, 0.8129], ["La", 0.5633, 0.3903, 0.681], ["Si", 0.7027, 0.0062, 0.8467], ["La", 0.6627, 0.5279, 0.7928], ["O", 0.208, 0.6715, 0.7866], ["O", 0.675, 0.3314, 0.6475], ["O", 0.6638, 0.3307, 0.9642], ["O", 0.6633, 0.0585, 0.9173], ["O", 0.1186, 0.2102, 0.7955], ["O", 0.1347, 0.8703, 0.7709], ["O", 0.7476, 0.4241, 0.8352], ["O", 0.7466, 0.6919, 0.832], ["O", 0.0064, 0.4797, 0.6472], ["Si", 0.1977, 0.8496, 0.6837], ["O", 0.7664, 0.7243, 0.7589], ["O", 0.4855, 0.9936, 0.9626], ["O", 0.1504, 0.3326, 0.6465], ["O", 0.8085, 0.8311, 0.6981], ["O", 0.8301, 0.3417, 0.9128], ["O", 0.2213, 0.8626, 0.8243], ["O", 0.0955, 0.9092, 0.6965], ["O", 0.7114, 0.9942, 0.81], ["Si", 0.8168, 0.1973, 0.9277], ["O", 0.6372, 0.1323, 0.7035], ["O", 0.5298, 0.0006, 0.6494], ["O", 0.7795, 0.5089, 0.7078], ["O", 0.1542, 0.7007, 0.7015], ["O", 0.162, 0.8053, 0.9635], ["O", 0.224, 0.3859, 0.9219], ["O", 0.3279, 0.1812, 0.6507], ["O", 0.3343, 0.6733, 0.647], ["O", 0.7693, 0.9227, 0.8649], ["La", 0.9645, 0.8762, 0.8486], ["O", 0.0297, 0.9355, 0.8951], ["Si", 0.8208, 0.8299, 0.6623], ["Si", 0.5175, 0.9907, 0.6859], ["Si", 0.332, 0.2975, 0.8556], ["O", 0.6441, 0.818, 0.9625], ["O", 0.7804, 0.4055, 0.7675], ["O", 0.3023, 0.1394, 0.8432], ["La", 0.721, 0.4917, 0.9286], ["La", 0.5515, 0.1925, 0.8623], ["O", 0.4327, 0.3262, 0.8852], ["O", 0.5236, 0.9248, 0.8524], ["O", 0.4127, 0.042, 0.9054]]}, "structure_after_r2scan": {"lattice_angstrom": [[9.228, 5.328, 0.0], [-9.228, 5.328, 0.0], [0.0, 0.0, 44.797]], "sites_fractional": [["Si", 0.0025, 0.5006, 0.6104], ["Si", 0.1711, 0.8339, 0.6119], ["Si", 0.9982, 0.9977, 0.6105], ["Si", 0.169, 0.3348, 0.6094], ["Si", 0.3345, 0.668, 0.6112], ["Si", 0.3369, 0.1704, 0.6145], ["Si", 0.5007, 0.5034, 0.6123], ["Si", 0.6676, 0.8328, 0.6104], ["Si", 0.5077, 0.0005, 0.6133], ["Si", 0.6682, 0.3322, 0.6121], ["Si", 0.8335, 0.6679, 0.6111], ["Si", 0.8363, 0.1682, 0.6102], ["C", 0.1675, 0.6675, 0.5973], ["C", 0.3388, 0.0028, 0.5998], ["C", 0.1673, 0.1652, 0.5986], ["C", 0.3344, 0.5008, 0.5972], ["C", 0.5022, 0.8339, 0.5977], ["C", 0.5014, 0.335, 0.5985], ["C", 0.6678, 0.6669, 0.5969], ["C", 0.8342, 0.0009, 0.597], ["C", 0.6692, 0.1667, 0.5977], ["C", 0.8352, 0.5017, 0.5984], ["C", 0.003, 0.8336, 0.5978], ["C", 0.002, 0.3343, 0.596], ["Si", 0.1666, 0.6667, 0.5554], ["Si", 0.335, 0.001, 0.5566], ["Si", 0.1669, 0.166, 0.5558], ["Si", 0.3337, 0.5002, 0.5554], ["Si", 0.5004, 0.8335, 0.5556], ["Si", 0.4999, 0.3333, 0.5563], ["Si", 0.6664, 0.6661, 0.5553], ["Si", 0.8332, 0.0002, 0.5551], ["Si", 0.6666, 0.1663, 0.5557], ["Si", 0.8335, 0.5006, 0.5558], ["Si", 0.0006, 0.8331, 0.5555], ["Si", 0.0002, 0.3335, 0.5547], ["C", 0.1667, 0.5, 0.5416], ["C", 0.3333, 0.8333, 0.5416], ["C", 0.1667, 1.0, 0.5416], ["C", 0.3333, 0.3333, 0.5416], ["C", 0.5, 0.6667, 0.5416], ["C", 0.5, 0.1667, 0.5416], ["C", 0.6667, 0.5, 0.5416], ["C", 0.8333, 0.8333, 0.5416], ["C", 0.6667, 1.0, 0.5416], ["C", 0.8333, 0.3333, 0.5416], ["C", 0.0, 0.6667, 0.5416], ["C", 0.0, 0.1667, 0.5416], ["Si", 0.1667, 0.5, 0.4993], ["Si", 0.3333, 0.8333, 0.4993], ["Si", 0.1667, 1.0, 0.4993], ["Si", 0.3333, 0.3333, 0.4993], ["Si", 0.5, 0.6667, 0.4993], ["Si", 0.5, 0.1667, 0.4993], ["Si", 0.6667, 0.5, 0.4993], ["Si", 0.8333, 0.8333, 0.4993], ["Si", 0.6667, 1.0, 0.4993], ["Si", 0.8333, 0.3333, 0.4993], ["Si", 0.0, 0.6667, 0.4993], ["Si", 0.0, 0.1667, 0.4993], ["C", 0.1667, 0.6667, 0.4852], ["C", 0.3333, 0.0, 0.4852], ["C", 0.1667, 0.1667, 0.4852], ["C", 0.3333, 0.5, 0.4852], ["C", 0.5, 0.8333, 0.4852], ["C", 0.5, 0.3333, 0.4852], ["C", 0.6667, 0.6667, 0.4852], ["C", 0.8333, 0.0, 0.4852], ["C", 0.6667, 0.1667, 0.4852], ["C", 0.8333, 0.5, 0.4852], ["C", 0.0, 0.8333, 0.4852], ["C", 0.0, 0.3333, 0.4852], ["Si", 0.1667, 0.6667, 0.4431], ["Si", 0.3333, 0.0, 0.4431], ["Si", 0.1667, 0.1667, 0.4431], ["Si", 0.3333, 0.5, 0.4431], ["Si", 0.5, 0.8333, 0.4431], ["Si", 0.5, 0.3333, 0.4431], ["Si", 0.6667, 0.6667, 0.4431], ["Si", 0.8333, 0.0, 0.4431], ["Si", 0.6667, 0.1667, 0.4431], ["Si", 0.8333, 0.5, 0.4431], ["Si", 0.0, 0.8333, 0.4431], ["Si", 0.0, 0.3333, 0.4431], ["C", 1.0, 0.5, 0.4292], ["C", 0.1667, 0.8333, 0.4292], ["C", 0.0, 0.0, 0.4292], ["C", 0.1667, 0.3333, 0.4292], ["C", 0.3333, 0.6667, 0.4292], ["C", 0.3333, 0.1667, 0.4292], ["C", 0.5, 0.5, 0.4292], ["C", 0.6667, 0.8333, 0.4292], ["C", 0.5, 1.0, 0.4292], ["C", 0.6667, 0.3333, 0.4292], ["C", 0.8333, 0.6667, 0.4292], ["C", 0.8333, 0.1667, 0.4292], ["Si", 1.0, 0.5, 0.3869], ["Si", 0.1667, 0.8333, 0.3869], ["Si", 0.0, 0.0, 0.3869], ["Si", 0.1667, 0.3333, 0.3869], ["Si", 0.3333, 0.6667, 0.3869], ["Si", 0.3333, 0.1667, 0.3869], ["Si", 0.5, 0.5, 0.3869], ["Si", 0.6667, 0.8333, 0.3869], ["Si", 0.5, 1.0, 0.3869], ["Si", 0.6667, 0.3333, 0.3869], ["Si", 0.8333, 0.6667, 0.3869], ["Si", 0.8333, 0.1667, 0.3869], ["C", 0.1667, 0.6667, 0.3728], ["C", 0.3333, 0.0, 0.3728], ["C", 0.1667, 0.1667, 0.3728], ["C", 0.3333, 0.5, 0.3728], ["C", 0.5, 0.8333, 0.3728], ["C", 0.5, 0.3333, 0.3728], ["C", 0.6667, 0.6667, 0.3728], ["C", 0.8333, 0.0, 0.3728], ["C", 0.6667, 0.1667, 0.3728], ["C", 0.8333, 0.5, 0.3728], ["C", 0.0, 0.8333, 0.3728], ["C", 0.0, 0.3333, 0.3728], ["H", 0.1667, 0.6667, 0.349], ["H", 0.3333, 0.0, 0.349], ["H", 0.1667, 0.1667, 0.349], ["H", 0.3333, 0.5, 0.349], ["H", 0.5, 0.8333, 0.349], ["H", 0.5, 0.3333, 0.349], ["H", 0.6667, 0.6667, 0.349], ["H", 0.8333, 0.0, 0.349], ["H", 0.6667, 0.1667, 0.349], ["H", 0.8333, 0.5, 0.349], ["H", 0.0, 0.8333, 0.349], ["H", 0.0, 0.3333, 0.349], ["Si", 0.9954, 0.5009, 0.0022], ["Si", 0.1646, 0.8317, 0.0002], ["Si", 0.9985, 0.0005, 0.998], ["Si", 0.1654, 0.3321, 0.0074], ["Si", 0.3262, 0.6655, 0.0024], ["Si", 0.3343, 0.1674, 0.9991], ["Si", 0.5055, 0.4966, 0.9995], ["Si", 0.6609, 0.8283, 0.9984], ["Si", 0.4963, 0.9984, 0.9991], ["Si", 0.6632, 0.33, 0.0], ["Si", 0.8326, 0.6687, 0.9986], ["Si", 0.8285, 0.1646, 0.9997], ["C", 0.1624, 0.6657, 0.0161], ["C", 0.331, 0.9988, 0.0134], ["C", 0.165, 0.1653, 0.014], ["C", 0.3347, 0.5, 0.0134], ["C", 0.496, 0.8314, 0.0135], ["C", 0.4983, 0.3306, 0.0147], ["C", 0.6661, 0.6663, 0.014], ["C", 0.8304, 0.9983, 0.0126], ["C", 0.6636, 0.1633, 0.0139], ["C", 0.8298, 0.4997, 0.0142], ["C", 0.9998, 0.835, 0.0131], ["C", 0.9973, 0.3324, 0.014], ["Si", 0.1658, 0.6674, 0.0572], ["Si", 0.3333, 0.9999, 0.0557], ["Si", 0.1663, 0.1657, 0.0567], ["Si", 0.3346, 0.5002, 0.0569], ["Si", 0.4997, 0.8336, 0.0559], ["Si", 0.5003, 0.3328, 0.0561], ["Si", 0.6672, 0.6666, 0.0557], ["Si", 0.8322, 0.9988, 0.0552], ["Si", 0.6654, 0.1653, 0.0559], ["Si", 0.8323, 0.5006, 0.056], ["Si", 0.9995, 0.8334, 0.0555], ["Si", 0.9989, 0.3327, 0.0571], ["C", 0.1667, 0.5, 0.0701], ["C", 0.3333, 0.8333, 0.0701], ["C", 0.1667, 1.0, 0.0701], ["C", 0.3333, 0.3333, 0.0701], ["C", 0.5, 0.6667, 0.0701], ["C", 0.5, 0.1667, 0.0701], ["C", 0.6667, 0.5, 0.0701], ["C", 0.8333, 0.8333, 0.0701], ["C", 0.6667, 1.0, 0.0701], ["C", 0.8333, 0.3333, 0.0701], ["C", 0.0, 0.6667, 0.0701], ["C", 0.0, 0.1667, 0.0701], ["Si", 0.1667, 0.5, 0.1124], ["Si", 0.3333, 0.8333, 0.1124], ["Si", 0.1667, 1.0, 0.1124], ["Si", 0.3333, 0.3333, 0.1124], ["Si", 0.5, 0.6667, 0.1124], ["Si", 0.5, 0.1667, 0.1124], ["Si", 0.6667, 0.5, 0.1124], ["Si", 0.8333, 0.8333, 0.1124], ["Si", 0.6667, 1.0, 0.1124], ["Si", 0.8333, 0.3333, 0.1124], ["Si", 0.0, 0.6667, 0.1124], ["Si", 0.0, 0.1667, 0.1124], ["C", 0.1667, 0.6667, 0.1265], ["C", 0.3333, 0.0, 0.1265], ["C", 0.1667, 0.1667, 0.1265], ["C", 0.3333, 0.5, 0.1265], ["C", 0.5, 0.8333, 0.1265], ["C", 0.5, 0.3333, 0.1265], ["C", 0.6667, 0.6667, 0.1265], ["C", 0.8333, 0.0, 0.1265], ["C", 0.6667, 0.1667, 0.1265], ["C", 0.8333, 0.5, 0.1265], ["C", 0.0, 0.8333, 0.1265], ["C", 0.0, 0.3333, 0.1265], ["Si", 0.1667, 0.6667, 0.1686], ["Si", 0.3333, 0.0, 0.1686], ["Si", 0.1667, 0.1667, 0.1686], ["Si", 0.3333, 0.5, 0.1686], ["Si", 0.5, 0.8333, 0.1686], ["Si", 0.5, 0.3333, 0.1686], ["Si", 0.6667, 0.6667, 0.1686], ["Si", 0.8333, 0.0, 0.1686], ["Si", 0.6667, 0.1667, 0.1686], ["Si", 0.8333, 0.5, 0.1686], ["Si", 0.0, 0.8333, 0.1686], ["Si", 0.0, 0.3333, 0.1686], ["C", 1.0, 0.5, 0.1825], ["C", 0.1667, 0.8333, 0.1825], ["C", 0.0, 0.0, 0.1825], ["C", 0.1667, 0.3333, 0.1825], ["C", 0.3333, 0.6667, 0.1825], ["C", 0.3333, 0.1667, 0.1825], ["C", 0.5, 0.5, 0.1825], ["C", 0.6667, 0.8333, 0.1825], ["C", 0.5, 1.0, 0.1825], ["C", 0.6667, 0.3333, 0.1825], ["C", 0.8333, 0.6667, 0.1825], ["C", 0.8333, 0.1667, 0.1825], ["Si", 1.0, 0.5, 0.2248], ["Si", 0.1667, 0.8333, 0.2248], ["Si", 0.0, 0.0, 0.2248], ["Si", 0.1667, 0.3333, 0.2248], ["Si", 0.3333, 0.6667, 0.2248], ["Si", 0.3333, 0.1667, 0.2248], ["Si", 0.5, 0.5, 0.2248], ["Si", 0.6667, 0.8333, 0.2248], ["Si", 0.5, 1.0, 0.2248], ["Si", 0.6667, 0.3333, 0.2248], ["Si", 0.8333, 0.6667, 0.2248], ["Si", 0.8333, 0.1667, 0.2248], ["C", 0.1667, 0.6667, 0.2389], ["C", 0.3333, 0.0, 0.2389], ["C", 0.1667, 0.1667, 0.2389], ["C", 0.3333, 0.5, 0.2389], ["C", 0.5, 0.8333, 0.2389], ["C", 0.5, 0.3333, 0.2389], ["C", 0.6667, 0.6667, 0.2389], ["C", 0.8333, 0.0, 0.2389], ["C", 0.6667, 0.1667, 0.2389], ["C", 0.8333, 0.5, 0.2389], ["C", 0.0, 0.8333, 0.2389], ["C", 0.0, 0.3333, 0.2389], ["H", 0.1667, 0.6667, 0.2628], ["H", 0.3333, 0.0, 0.2628], ["H", 0.1667, 0.1667, 0.2628], ["H", 0.3333, 0.5, 0.2628], ["H", 0.5, 0.8333, 0.2628], ["H", 0.5, 0.3333, 0.2628], ["H", 0.6667, 0.6667, 0.2628], ["H", 0.8333, 0.0, 0.2628], ["H", 0.6667, 0.1667, 0.2628], ["H", 0.8333, 0.5, 0.2628], ["H", 0.0, 0.8333, 0.2628], ["H", 0.0, 0.3333, 0.2628], ["Si", 0.4989, 0.9775, 0.9272], ["O", 0.9954, 0.6536, 0.8645], ["O", 0.7773, 0.1736, 0.8558], ["Si", 0.9321, 0.5433, 0.837], ["O", 0.3691, 0.972, 0.6921], ["La", 0.268, 0.7942, 0.8774], ["La", 0.0709, 0.3945, 0.8872], ["O", 0.9267, 0.2143, 0.7596], ["O", 0.8364, 0.1844, 0.9638], ["O", 0.5329, 0.1334, 0.8073], ["O", 0.3267, 0.1681, 0.9637], ["O", 0.3502, 0.3601, 0.7075], ["O", 0.4994, 0.5151, 0.6484], ["La", 0.8311, 0.3272, 0.7228], ["O", 0.9436, 0.164, 0.9135], ["O", 0.4829, 0.6747, 0.806], ["Si", 0.1412, 0.7573, 0.7959], ["O", 0.5122, 0.8319, 0.6986], ["La", 0.4644, 0.8722, 0.8019], ["O", 0.1729, 0.8272, 0.648], ["La", 0.2077, 0.1578, 0.9223], ["O", 0.0318, 0.3375, 0.6944], ["O", 0.8633, 0.1868, 0.6472], ["O", 0.8287, 0.6874, 0.6483], ["O", 0.0069, 0.5146, 0.9656], ["La", 0.1523, 0.144, 0.6869], ["O", 0.3029, 0.6064, 0.8616], ["O", 0.4338, 0.8129, 0.9162], ["O", 0.4364, 0.4107, 0.8294], ["O", 0.009, 0.0134, 0.962], ["La", 0.3069, 0.5886, 0.691], ["Si", 0.0038, 0.3336, 0.6592], ["O", 0.5125, 0.493, 0.9636], ["O", 0.1406, 0.6264, 0.9162], ["O", 0.0957, 0.11, 0.7385], ["O", 0.4688, 0.5998, 0.7358], ["O", 0.658, 0.6547, 0.9051], ["O", 0.2123, 0.3915, 0.7535], ["La", 0.4341, 0.5972, 0.9297], ["La", 0.8075, 0.2518, 0.8024], ["O", 0.8361, 0.6746, 0.9624], ["La", 0.3089, 0.1217, 0.791], ["O", 0.6896, 0.8362, 0.647], ["La", 0.8267, 0.8938, 0.9243], ["Si", 0.1498, 0.6524, 0.951], ["O", 0.9721, 0.6497, 0.8064], ["O", 0.0139, 0.4487, 0.832], ["O", 0.1877, 0.2915, 0.859], ["Si", 0.3744, 0.4258, 0.7413], ["O", 0.4411, 0.3566, 0.7639], ["La", 0.5675, 0.6629, 0.8563], ["La", 0.9562, 0.7297, 0.7295], ["O", 0.2917, 0.6484, 0.966], ["Si", 0.0803, 0.2174, 0.7612], ["O", 0.9731, 0.9758, 0.648], ["La", 0.6746, 0.8336, 0.7359], ["La", 0.2471, 0.4772, 0.8124], ["La", 0.5786, 0.4091, 0.6806], ["Si", 0.7115, 0.004, 0.8486], ["La", 0.6742, 0.5254, 0.792], ["O", 0.2223, 0.6702, 0.7863], ["O", 0.6732, 0.3294, 0.6478], ["O", 0.6633, 0.3278, 0.9644], ["O", 0.6697, 0.0548, 0.9182], ["O", 0.1281, 0.2011, 0.795], ["O", 0.146, 0.8688, 0.7708], ["O", 0.7597, 0.4238, 0.8355], ["O", 0.7614, 0.6911, 0.8319], ["O", 0.0054, 0.4781, 0.6472], ["Si", 0.2055, 0.8472, 0.6834], ["O", 0.774, 0.7231, 0.7585], ["O", 0.4882, 0.9949, 0.9628], ["O", 0.1512, 0.3333, 0.6468], ["O", 0.8185, 0.8301, 0.6974], ["O", 0.8333, 0.339, 0.9131], ["O", 0.2346, 0.8612, 0.824], ["O", 0.1065, 0.91, 0.6965], ["O", 0.724, 0.993, 0.812], ["Si", 0.8225, 0.1959, 0.928], ["O", 0.6464, 0.1123, 0.7051], ["O", 0.5368, 0.0001, 0.6491], ["O", 0.7899, 0.5088, 0.709], ["O", 0.161, 0.6979, 0.7011], ["O", 0.1641, 0.8034, 0.9635], ["O", 0.2286, 0.3853, 0.9219], ["O", 0.3313, 0.1819, 0.6507], ["O", 0.3324, 0.6725, 0.6468], ["O", 0.7756, 0.9175, 0.8665], ["La", 0.9758, 0.8777, 0.8484], ["O", 0.037, 0.9358, 0.8951], ["Si", 0.8252, 0.8295, 0.6616], ["Si", 0.5241, 0.9809, 0.6854], ["Si", 0.338, 0.2922, 0.8552], ["O", 0.6477, 0.8187, 0.9626], ["O", 0.7814, 0.3961, 0.7686], ["O", 0.3054, 0.1322, 0.8436], ["La", 0.7268, 0.4903, 0.9293], ["La", 0.5595, 0.1904, 0.862], ["O", 0.4399, 0.3247, 0.8848], ["O", 0.5323, 0.9241, 0.8535], ["O", 0.4212, 0.0419, 0.9053]]}, "definitions": "The barrier for holes is the channel's valence edge less the insulator's, and that for electrons is the insulator's conduction edge less the channel's. By our own rule, the glass's valence edge passes over one filled level for every 20 anions, which in oxides usually puts it 0.2 to 0.7 eV under the highest, and with nitrogen can put it further. Its conduction edge passes over up to as many empty levels that are spread over fewer than ten atoms.", "run_times": ["r²SCAN and HSE06 on the channel's crystal (8 atoms): 8 s on 16 vCPUs (Intel Xeon).", "melt, quench and vibrations of the glass with PET-MAD, 6 runs (100 atoms): 1,531 to 2,599 s each on 4 vCPUs (AMD EPYC).", "r²SCAN relaxation of the glass in the DFT code, 6 runs (100 atoms): 172 to 604 s each on 16 vCPUs (AMD EPYC, Intel Xeon).", "levels of the glass in the DFT code, once with HSE06 and twice with dielectric-dependent PBE0, 6 runs (100 atoms): 292 to 605 s each on 16 vCPUs (AMD EPYC, Intel Xeon).", "melt and quench of the insulator on the channel with PET-MAD, 10 runs (269 atoms): 635 to 2,319 s each on 16 vCPUs (AMD EPYC, Intel Xeon).", "r²SCAN relaxation of the stack in the DFT code, 10 runs (365 atoms): 213 to 415 s each on 16 vCPUs (AMD EPYC, Intel Xeon)."]}